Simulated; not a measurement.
{"formula": "Cu2ZnSiSe3S", "space_group": "Cm", "property": "surface energy and band edges", "of": {"face": "(1 1 -1)", "terminations": ["half a plane of Zn, with S at 0.69 Å beneath it as cut", "half a plane of Zn, with Se at 0.69 Å beneath it as cut"]}, "method": {"name": "r²SCAN on a slab, with HSE06 for the band edges that are marked so", "program": "dft", "known_error": "In our tests on ten faces, ionisation energies were on average 0.4 eV off in HSE06 and 0.8 in r²SCAN, and up to 1.1 and 1.7 too low (MgO), and seven faces' affinities 0.3 and 0.4 eV off on average, and up to 0.9 and 1.2; the surface energy is untested."}, "notes": ["The cut leaves half of one plane on each side, and a face that ends in a whole plane can have very different values.", "The cut breaks 4.5 Zn–Se (2.47 to 2.48 Å), 3.0 Cu–S (2.26 Å), 3.0 Cu–Se (2.40 Å) and 1.5 Zn–S (2.38 Å) bonds per nm², for the two new faces together.", "The slab's two sides differ, so its energy and stress are their means, and any pair of numbers is in the order of the terminations.", "The slab is bare and stoichiometric. A learned potential (PET-OMat) chose its cut and starting positions, from which r²SCAN relaxed it, with its middle held. A reconstruction may have been missed.", "The remaining notes are on the crystal's structure and ground state.", "r²SCAN puts Cu's and Ag's filled d levels too high, so such a compound's gap is typically 0.6 to 1.1 eV too narrow, and can close."], "caution": "Some of these results are doubtful; see the notes after them.", "structure": {"cell": {"a": 7.674, "b": 7.729, "c": 6.656, "beta": 124.82}, "sites": [["Cu", "4b", 0, 0.235, 0], ["Zn", "2a", 0.4854, 0, 0.4802], ["Si", "2a", 0.9984, 0, 0.4817], ["Se", "2a", 0.6321, 0, 0.2303], ["Se", "4b", 0.1197, 0.2372, 0.736], ["S", "2a", 0.1079, 0, 0.2447]], "relaxed_in": "r²SCAN", "starting_structure": "a calculated one from the Open Quantum Materials Database", "slab": {"atoms": 80, "thickness_A": 24.3, "surface_cell": {"a": 6.69, "b": 10.21, "gamma": 102.9}}}, "values": {"mean_surface_energy_J_per_m2": 0.53, "ionisation_energy_eV": [5.15, 4.89], "electron_affinity_eV": [4.14, 3.88], "ionisation_energy_hse06_eV": [5.74, 5.43], "electron_affinity_hse06_eV": [3.96, 3.64], "mean_tensile_surface_stress_averaged_over_directions_N_per_m": -0.4, "outer_atoms_move_out_from_slab_middle_A": [{"Zn": -1.45}, {"Zn": -1.39}]}, "ground_state": {"method": "r²SCAN", "program": "dft", "energy_above_hull_meV_per_atom": 10, "magnetic_order": "none"}, "notes_on_the_results": {"notes": ["Relaxing moves Zn atoms by up to 1.7 Å, so the values are of a face that has rearranged, and may no longer end as it was cut.", "Another cut of this face gives 0.58 J/m², as the mean of its two sides."]}, "run_times": {"this_property": ["The learned potential PET-OMat, first guess at the structure, which DFT may not use (8 atoms): 20 s on 4 vCPUs (AMD EPYC).", "The learned potential PET-OMat, screening and relaxations of candidate slabs, 3 runs (at most 128 atoms): from 39 s (1 face) to 2.8 min (14 faces) on 16 vCPUs, summing to 4.6 min.", "r²SCAN single point, 22 runs: from 18 s (32 atoms, 16 k-points, cell with vacuum) to 8.7 min (80 atoms, 54 k-points, cell with vacuum) on 16 vCPUs (AMD EPYC), summing to 48 min.", "r²SCAN single point, 10 runs: from 16 s (8 atoms, 60 k-points) to 71 s (32 atoms, 16 k-points, cell with vacuum) on 4 vCPUs, summing to 6.4 min.", "r²SCAN relaxation in a fixed cell, 10 runs (cell with vacuum): from 20 s (32 atoms, 9 k-points, 5 steps) to 5.3 min (80 atoms, 12 k-points, 7 steps) on 16 vCPUs, summing to 16 min.", "r²SCAN single point with band energies, 3 runs: from 5 s (8 atoms, 45 k-points, bands at 1 k-point) to 2.4 min (32 atoms, 16 k-points, bands at 38 k-points, cell with vacuum) on 4 vCPUs (AMD EPYC), summing to 2.8 min.", "r²SCAN single point with band energies, 4 runs (cell with vacuum): from 1.7 min (40 atoms, 12 k-points, bands at 29 k-points) to 4.4 min (80 atoms, 15 k-points, bands at 17 k-points) on 16 vCPUs (AMD EPYC), summing to 13 min.", "HSE06 single point with band energies (8 atoms, 100 k-points, bands at 4 k-points): 24 s on 16 vCPUs (AMD EPYC 9R45).", "HSE06 single point, 5 runs (cell with vacuum): from 5.5 min (24 atoms, 6 k-points) to 74 min (48 atoms, 6 k-points) on 16 vCPUs (AMD EPYC), summing to 3.3 h.", "Together these used 75 vCPU-hours.", "These runs were for 5 cuts of its faces together."]}}